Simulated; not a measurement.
{"formula": "LaRhSn", "space_group": "P-62m", "property": "phonon-limited electrical resistivity", "method": {"name": "Harmonic phonons and their coupling to the electrons by linear response in PBEsol, with spin–orbit coupling, and then the Boltzmann equation, whose result our own script scales to the converged plasma energy", "program": "dft", "known_error": "In our tests on 16 heavy metals it gave 0.6 to 1.3 times the measured resistivities, and typically 0.85 times."}, "notes": ["The mesh of phonons stands for a supercell 13 Å wide. The electrons' smearing of 0.4 eV, with which the phonons were calculated, can hide a weak charge-density wave. For the sums over the Fermi surface, the phonons and their coupling were interpolated onto a much denser mesh.", "The resistivity that is given without an axis is the inverse of the conductivity's mean over directions, the mean free path is a mean too, and the plasma energy a root mean square.", "In our tests on 19 superconductors, which were without spin–orbit coupling, λ in PBEsol missed the value inferred from experiment by a factor of 1.4 on average.", "It's in PBEsol since we don't run r²SCAN's linear response with spin–orbit coupling."], "caution": "Some of these results are doubtful; see the notes after them.", "structure": {"cell": {"a": 7.514, "c": 4.239}, "sites": [["La", "3f", 0.417, 0, 0], ["Rh", "1a", 0, 0, 0], ["Rh", "2d", "1/3", "2/3", 0.5], ["Sn", "3g", 0.7557, 0, 0.5]], "relaxed_in": "r²SCAN", "starting_structure": "a calculated one from the Materials Project"}, "values": {"resistivity_300K_microohm_cm": 100, "resistivity_by_axis_300K_microohm_cm": {"a": 120, "c": 82}, "resistivity_rise_300K_percent_per_K": 0.35, "resistivity_77K_microohm_cm": 21, "resistivity_of_8nm_wire_along_best_of_three_axes_300K_microohm_cm": 100, "current_weighted_mean_free_path_300K_nm": 2.6, "drude_lifetime_300K_fs": 6.9, "electronic_thermal_conductivity_by_wiedemann_franz_300K_W_per_m_K": 7.0, "plasma_energy_eV": 2.6, "plasma_energy_by_axis_eV": {"a": 2.5, "c": 2.8}, "root_mean_square_fermi_speed_1e6_m_per_s": 0.25, "states_of_both_spins_at_fermi_level_per_eV_per_atom": 0.91, "electron_phonon_coupling_lambda": 0.71, "transport_electron_phonon_coupling": 0.66, "phonon_energy_below_which_half_of_the_transport_coupling_lies_meV": 12, "phonon_energy_below_which_half_of_the_resistivity_at_77K_lies_meV": 11}, "measured": ["Measured: electron–phonon coupling constant 0.57 (single crystal, by McMillan's formula, McMillan formula with mu* = 0.15).", "Measured: electron–phonon coupling constant 0.47 (single crystal, by McMillan's formula, McMillan formula with mu* = 0.10)."], "ground_state": {"method": "r²SCAN", "program": "dft", "energy_above_hull_meV_per_atom": 0, "magnetic_order": "none"}, "notes_on_the_results": {"notes": ["The values aren't for the structure given, but for the one to which it relaxes again in PBEsol without spin–orbit coupling, where its volume is 3.3% smaller.", "The density of states is averaged over much less than 0.1 eV, and a mean over that range differs from it.", "In μΩ cm, the resistivity is 1207 times the transport coupling, λ_tr, over the square of the plasma energy in eV, times 0.98 for how fully 300 K excites the phonons, and times 0.91 for the rest: the current favours the states that scatter least, and the bands change within kT of the Fermi level. The rise with temperature and the value at 77 K are by Ziman's formula, which at 77 K lay 10 to 80% above the full Boltzmann equation in our tests.", "The mean free path is so short that a real crystal's resistivity would begin to saturate, below the value given. The wire is a square one along c, the best of three directions at right angles, whose walls scatter every electron diffusely. Wires in other directions may differ: in our two tests on cubic metals, they gave up to 7% more in NiAl, and about twice as much in ReO₃.", "The mean free path isn't scaled to the converged plasma energy, and its convergence with the mesh for the Fermi surface wasn't checked. With an eighth of the points on the mesh for the Fermi surface, the resistivity comes out within 1%, and the wire's differs by under 1%. The full mesh's density of states is within 3% of the converged one. The phonons' own mesh wasn't refined. At q = (0, 0, 0.5) and q = (0.5, 0, 0.5) in the reciprocal axes of the cell that is given, where a distortion would double the primitive cell, the phonons are merely interpolated, so an instability there could be missed.", "The Fermi level lies on a narrow peak, where the density of states is 41% above its mean over about 0.2 eV either way. The smeared phonons don't feel that peak, and scattering would wash it out, so λ may be too high."]}, "run_times": {"this_property": ["PBEsol single point, 2 runs (9 atoms): 12 s (54 k-points) and 22 s (588 k-points) on 4 vCPUs (Intel Xeon).", "PBEsol relaxation (9 atoms, 225 k-points, 5 steps): 17 s on 4 vCPUs (Intel Xeon Platinum 8488C).", "PBEsol+SOC DFPT electron–phonon coupling with its ground state, Boltzmann resistivity and Eliashberg equations (9 atoms, 324 k-points, 12-point q-mesh, 6,144-point fine k- and q-mesh): 33 min on 60 vCPUs (Intel Xeon).", "Together these used 33 vCPU-hours."]}}